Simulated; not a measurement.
{"formula": "KTiCl3", "space_group": "P1", "property": "Bader charges", "method": {"name": "r²SCAN+U+rVV10 (U = 1.4 eV on Ti), with Bader's analysis of the density", "program": "our DFT code", "known_error": "In our tests on over 100 crystals, our DFT code's and VASP's mean charges of an element differed by 0.01 e in the median, and by about 0.3 e at most, in perchlorates, where our DFT code's match a calculation with all the electrons."}, "notes": ["A Bader charge is not an oxidation state: in a salt it's usually smaller, and in an alloy it also counts how the atoms share the space.", "Our own script averages the atoms' charges, and gives any maximum of the density on a bond between two like atoms of a non-metal or metalloid to those atoms.", "The remaining notes are on the crystal's structure and ground state.", "In our tests on five chlorides and bromides, the gap in r²SCAN with a U was up to 1.5 eV too narrow.", "r²SCAN+U+rVV10 can choose the wrong magnetic order, or give one to a crystal that really has none.", "With a U, an order of the d orbitals can distort a crystal far more than it really does."], "caution": "The crystal's structure or ground state is in some doubt; see the notes after the results.", "values": {"mean_charges_e": {"K": 0.88, "Ti": 1.51, "Cl": -0.8}, "mean_basin_volumes_Å3": {"K": 22.1, "Ti": 11.6, "Cl": 31.7}}, "structure": {"cell": {"a": 6.321, "b": 11.806, "c": 11.939, "alpha": 60.59, "beta": 89.99, "gamma": 89.98}, "sites": [["K", "1a", 0, 0, 0], ["K", "1a", 0.0004, 0.3388, 0.3195], ["K", "1a", 0.0103, 0.6608, 0.6597], ["K", "1a", 0.4973, 0.3238, 0.6746], ["K", "1a", 0.4965, 0.6643, 0.9899], ["K", "1a", 0.5065, 0.0061, 0.3323], ["Ti", "1a", 0.1582, 0.3316, 0.9967], ["Ti", "1a", 0.3642, 0.9998, 0.6623], ["Ti", "1a", 0.3716, 0.6654, 0.3292], ["Ti", "1a", 0.6447, 0.3322, 0.9959], ["Ti", "1a", 0.8502, 0.9989, 0.6634], ["Ti", "1a", 0.8572, 0.6645, 0.3303], ["Cl", "1a", 0.1079, 0.0328, 0.484], ["Cl", "1a", 0.1077, 0.1441, 0.7], ["Cl", "1a", 0.1091, 0.8176, 0.8087], ["Cl", "1a", 0.1146, 0.6912, 0.1525], ["Cl", "1a", 0.1153, 0.8169, 0.3577], ["Cl", "1a", 0.1165, 0.4848, 0.4802], ["Cl", "1a", 0.3999, 0.506, 0.833], ["Cl", "1a", 0.4005, 0.1677, 0.9835], ["Cl", "1a", 0.4008, 0.3239, 0.1692], ["Cl", "1a", 0.6071, 0.9754, 0.8428], ["Cl", "1a", 0.608, 0.8439, 0.6343], ["Cl", "1a", 0.609, 0.1814, 0.5091], ["Cl", "1a", 0.6152, 0.5207, 0.2862], ["Cl", "1a", 0.6146, 0.6279, 0.5135], ["Cl", "1a", 0.6158, 0.8503, 0.1843], ["Cl", "1a", 0.8998, 0.1598, 0.1578], ["Cl", "1a", 0.9002, 0.4937, 0.0071], ["Cl", "1a", 0.9007, 0.3407, 0.8264]], "relaxed_in": "r²SCAN+U+rVV10 (U = 1.4 eV on Ti)", "starting_structure": "a calculated one from the Materials Project"}, "ground_state": {"method": "r²SCAN+U+rVV10", "program": "our DFT code", "energy_above_hull_meV_per_atom": 10, "magnetic_order": "antiferromagnetic", "kind_of_order_is_decided_in_this_method": false}, "notes_on_the_results": {"notes": ["The remaining notes are on the crystal's structure and ground state.", "The crystal's relaxation began in space group P6_3 with 30 atoms in the primitive cell, and didn't keep that symmetry.", "Started from a learned potential's guess instead, DFT relaxes the crystal into another form, with space group P1 and 25.73 Å³ per atom, which is 6 meV per atom lower.", "The crystal lies 10 meV per atom above another structure of this formula, one from our own calculations in space group Pnma."]}, "run_times": {"this_property": ["Our DFT code, r²SCAN+U+rVV10 single point with Bader charges (60 atoms, 36 k-points, spin-polarised): 18 min on 16 vCPUs (AMD EPYC)."]}}